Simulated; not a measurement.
{"formula": "TeS7Br2", "space_group": "Pnma", "property": "effective masses", "method": {"name": "r²SCAN+rVV10 without spin–orbit coupling or phonons, as the bare bands' conductivity masses, averaged over each edge's carriers at 300 K", "program": "The DFT code and BoltzTraP2 26.3.1"}, "notes": ["A carrier's mass is the harmonic mean over directions.", "The distance to the next band is the least at one k-point, among the states within 0.1 eV of the edge.", "Spin–orbit coupling on its heavy atoms can change the masses markedly.", "Spin–orbit coupling splits a degenerate valence top, and can make the holes' density-of-states mass lighter.", "Coordinates of k are in the reciprocal axes of the conventional cell.", "The remaining notes are on the crystal's structure and ground state.", "In a crystal of molecules, the gap in r²SCAN+rVV10 was typically 35 to 45% narrower than by G₀W₀ in our tests."], "caution": "Some of these results are doubtful; see the notes after them.", "structure": {"cell": {"a": 9.39, "b": 8.853, "c": 13.443}, "sites": [["Te", "4c", 0.1888, 0.25, 0.0947], ["S", "4c", 0.2399, 0.25, 0.7287], ["S", "8d", 0.1491, 0.5652, 0.2792], ["S", "8d", 0.1725, 0.535, 0.5234], ["S", "8d", 0.2391, 0.5354, 0.8955], ["Br", "4c", 0.0011, 0.25, 0.9546], ["Br", "4c", 0.4254, 0.25, 0.2107]], "relaxed_in": "r²SCAN+rVV10", "starting_structure": "a calculated one from the Materials Project"}, "values": {"electron_mass_mₑ": 2.1, "electron_masses_by_direction_mₑ": {"along c": 1.6, "along b": 1.7, "along a": 5.0}, "electron_density_of_states_mass_mₑ": 4.3, "effective_density_of_conduction_states_at_300_K_per_cm3": 2.3e+20, "conduction_bottom_at": "near k = (0.07, 0, 0.22)", "distance_to_the_next_conduction_band_eV": 0.0, "hole_mass_mₑ": 4.4, "hole_masses_by_direction_mₑ": {"along c": 2.9, "along b": 5.3, "along a": 6.7}, "hole_density_of_states_mass_mₑ": 6.6, "effective_density_of_valence_states_at_300_K_per_cm3": 4.2e+20, "valence_top_at": "zone-boundary point k = (0.5, 0, 0)", "distance_to_the_next_valence_band_eV": 0.0}, "ground_state": {"method": "r²SCAN+rVV10", "program": "dft", "energy_above_hull_meV_per_atom": 0, "magnetic_order": "none"}, "notes_on_the_results": {"notes": ["Two bands meet at the valence top, to within 5 meV.", "HSE06 puts the valence top near k = (0.33, 0, 0), so the holes' masses may differ from these.", "The remaining notes are on the crystal's structure and ground state.", "Learned potentials relaxed some other structures of this formula and put them higher, and DFT didn't calculate them, so one may still be lower."], "on_the_method": {"known_error": "We have no test on crystals of molecules or on bands as narrow as its holes', whose masses depend strongly on the functional, and whose real carriers often hop as small polarons."}}, "run_times": {"this_property": ["r²SCAN+rVV10 single point with band energies, 7 runs (40 atoms, 8 k-points): from 11 s (bands at 1 k-point) to 3.6 min (bands at 140 k-points) on 16 vCPUs, summing to 13 min.", "BoltzTraP2, band interpolation and Boltzmann transport (40 atoms, 20 bands, 616 irreducible k-points): 16 s on 4 vCPUs (Intel Xeon).", "Together these used 3.5 vCPU-hours."]}}